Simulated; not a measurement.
{"formula": "Ca2MgAu6", "space_group": "P-3m1", "property": "Bader charges", "method": {"name": "r²SCAN, with Bader's analysis of the density", "program": "our DFT code", "known_error": "In our tests on over 100 crystals, our DFT code's and VASP's mean charges of an element differed by 0.01 e in the median, and by about 0.3 e at most, in perchlorates, where our DFT code's match a calculation with all the electrons."}, "notes": ["A Bader charge is not an oxidation state: in a salt it's usually smaller, and in an alloy it also counts how the atoms share the space.", "Our own script averages the atoms' charges, and gives any maximum of the density on a bond between two like atoms of a non-metal or metalloid to those atoms.", "Electrons between the atoms, as in an electride, count as an atom's unless the density has a maximum there.", "The values leave out spin–orbit coupling."], "values": {"mean_charges_e": {"Ca": 1.47, "Mg": 1.58, "Au": -0.75}, "mean_basin_volumes_Å3": {"Ca": 13.7, "Mg": 5.8, "Au": 25.6}}, "structure": {"cell": {"a": 5.904, "c": 6.179}, "sites": [["Ca", "2d", "1/3", "2/3", 0.1469], ["Mg", "1a", 0, 0, 0], ["Au", "6i", 0.1748, 0.8252, 0.6825]], "relaxed_in": "r²SCAN", "starting_structure": "a calculated one from the Alexandria database"}, "ground_state": {"method": "r²SCAN", "program": "our DFT code", "energy_above_hull_meV_per_atom": 69, "magnetic_order": "none"}, "run_times": {"this_property": ["Our DFT code, r²SCAN single point with Bader charges (9 atoms, 576 k-points): 29 s on 4 vCPUs (AMD EPYC)."]}}